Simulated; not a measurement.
{"property": "adsorption energy", "adsorbate": "ZrCp2Me2", "adsorbate_name": "bis(cyclopentadienyl)dimethylzirconium", "adsorbate_formula": "C12H16Zr", "surface": "bare Cu(111)", "series": ["Adsorption of compounds of Zr on bare Cu(111), changing the ligands", "Adsorption of the compounds MCp2Me2 on bare Cu(111), changing the central atom M", "Adsorption of ZrCp2Me2 on the metals, nitrides and oxides that meet in selective deposition, changing the surface"], "definition": "The energy of the slab with one adsorbate, less those of the relaxed clean slab and the free adsorbate, so that a negative one means binding. It has no zero-point, thermal or spin–orbit term.", "method": "Plane-wave PAW DFT, with a dipole correction and Gaussian smearing of 0.2 eV, extrapolated to none. r²SCAN+rVV10 relaxed the slabs at a cutoff of 570 eV with a shifted 2×2 mesh, and their energies are single points with a shifted 4×4 mesh. rev-vdW-DF2 and vdW-DF2 each relaxed the lowest structure and its references again, with no search of its own (so a looser form may be lower in it) and with the slab scaled to its own lattice, at 510 eV (570 for vdW-DF2). The free adsorbate is in a box, at Γ with 0.01 eV of smearing, relaxed from a conformer that the learned potential OrbMol chose. The DFT code's cutoffs are the middle of a smooth edge, and its single points have its search for lower electronic states. The slab's runs have no spin.", "slab": "The slab was cut from the bulk crystal, with 4 atomic layers. The lowest 2 are held at the bulk's places. Its cell has 64 Cu, and one adsorbate on one side, which is 1.14 per nm².", "search": "The learned potential PET-MAD with D3 and another learned potential proposed poses from 240 starts and 48 further moves. DFT took a few steps in 14 trials, and went on to relax 4. The search was for the whole molecule, and didn't look for its reactions, whose products may lie much lower. A further search with PET-MAD, from 80 more starts, let the molecule's ligands slip on its metal, and DFT's trials include its best whole poses. Starts were put in contact, so a barrier may lie between the gas and a structure here.", "known_errors": "Against 16 measured energies of NH₃ and small organic molecules on Cu, Ag, Au and Pt, r²SCAN+rVV10 failed our check. It missed them by 0.22 eV on average (31% of their mean), always binding too strongly, and changes between like cases by 0.22 eV (42%). The other methods' errors in the energies were 11% in rev-vdW-DF2, 34% in vdW-DF2 and 55% in RPBE (4 cases). None of those adsorbates had Zr. Against the RPA on its own structures, on Cu, Ru, Mo and TiN, r²SCAN+rVV10 bound molecules more strongly by 0.42 eV on average (44%, in 38 cases), and atoms and radicals by 0.45 eV (12%, in 17). rev-vdW-DF2 did so by 21% and 13%. In 70 random cases, two searches that were at least as thorough as this one differed by over 0.05 eV in five (by up to 1.2 eV, or about 50%), and in a sixth only one of them found a minimum with the molecule whole. So a lower structure is missed in a few per cent or more. In 25 cases, 1.3 to 2 times the area moved the energy by 0.02 eV on average (1%), and 0.19 at most. On ten metallic faces two more held layers moved CO's and O's energies by 0.06 eV on average (2%), and by 0.13 at most.", "adsorption_energy_eV": {"r²SCAN+rVV10": -0.95, "rev-vdW-DF2": -0.73, "vdW-DF2": -0.61}, "agreement": "The 3 functionals agree on the sign. They span 0.34 eV, or 36% of r²SCAN+rVV10's value.", "log10_of_the_desorption_rate_per_s": {"about": "Only an estimate, which takes the binding energy for the barrier. Its prefactor of 1e16 per second is assumed, and could be off by two or three powers of ten. Each 0.1 eV of error in the energy is about another, and r²SCAN+rVV10 mostly binds too strongly, so the true rate is probably higher, and may lie outside the range. A reaction may come first.", "150 °C": {"r²SCAN+rVV10": 5, "range_over_the_functionals": [5, 9]}, "300 °C": {"r²SCAN+rVV10": 8, "range_over_the_functionals": [8, 11]}}, "in_r²SCAN+rVV10": {"geometry": {"about": "A bond here is a distance within 0.4 Å of the sum of two covalent radii, or 0.3 Å with H, and a partial one within about 0.7 Å.", "binding": "Its H is near enough to the surface's Cu for a long or partial bond.", "bonds_to_the_surface": {"adsorbate H (which had bonds to 1 C) to surface Cu": {"ang": [1.97], "bond_index_ICOBI": [0.03]}}, "height_of_its_lowest_C_over_the_outermost_Cu_ang": 2.58, "its_most_changed_bonds_free_and_adsorbed_ang": {"Zr–C": [[2.272, 2.312], [2.515, 2.503], [2.548, 2.538], [2.515, 2.508]], "C–H": [[1.094, 1.116], [1.078, 1.085], [1.078, 1.084], [1.079, 1.083]]}, "largest_move_in_the_slab_but_for_H_ang": {"Cu": 0.09}, "shortest_distance_to_its_periodic_images_ang": 4.62}, "parts_of_the_energy_eV": {"straining_the_slab": 0.03, "straining_the_adsorbate": 0.13, "between_its_periodic_images_without_the_slab": -0.06, "joining_the_two_in_those_shapes": -1.05}, "rVV10's_term_within_the_whole_eV": -0.65, "bader_charges_e": {"net_on_the_adsorbate's_atoms": 0.04, "at_its_closest_bonds_before_and_after": {"adsorbate H (which had bonds to 1 C)": [-0.03, -0.03], "surface Cu": [-0.03, 0.09]}}, "dipole_of_the_free_adsorbate_debye": 1.71, "work_function_clean_and_covered_eV": [4.93, 3.83], "d_band_centre_of_the_clean_site_from_the_fermi_level_eV": {"Cu": -2.6}, "other_relaxed_structures": [{"binding": "Its C is near enough to the surface's Cu for a long or partial bond.", "closest_bonds": ["adsorbate C (which had bonds to 2 C, 1 H and 1 Zr) to surface Cu, 2.76 Å"], "energy_from_the_same_zero_eV": -0.88}], "structure": {"about": "In Å, from the slab's nearest atom, with z along the outward normal.", "cell_ang": [[10.07, 0.0, 0.0], [-5.035, 8.721, 0.0], [0.0, 0.0, 27.0]], "adsorbate": ["Zr -1.28 -0.07 4.38", "C -3.12 -1.69 4.95", "C -2.91 -1.79 3.56", "C -1.64 -2.37 3.35", "C -1.05 -2.61 4.61", "C -1.97 -2.19 5.60", "H -4.00 -1.30 5.43", "H -3.60 -1.50 2.78", "H -1.19 -2.59 2.39", "H -0.07 -3.03 4.79", "H -1.81 -2.24 6.67", "C -3.12 1.57 3.90", "C -2.98 1.52 5.32", "C -1.73 2.08 5.66", "C -1.09 2.47 4.46", "C -1.95 2.18 3.39", "H -3.96 1.24 3.32", "H -3.71 1.13 6.01", "H -1.32 2.17 6.65", "H -0.10 2.91 4.38", "H -1.75 2.37 2.34", "C 0.05 0.01 2.49", "H 0.69 -0.86 2.40", "H 0.59 0.95 2.42", "H -0.82 -0.03 1.79", "C 0.35 -0.10 5.96", "H -0.01 -0.19 6.99", "H 0.94 0.81 5.91", "H 1.00 -0.96 5.77"], "nearest_atoms_of_the_slab": ["Cu 0.00 0.00 0.00", "Cu -1.28 2.20 -0.12", "Cu -1.28 -2.20 -0.12", "Cu -2.55 0.00 -0.12", "Cu 1.26 2.20 -0.10", "Cu 1.26 -2.20 -0.11", "Cu -3.79 -2.18 -0.09", "Cu -3.79 2.18 -0.10", "Cu 2.53 0.00 -0.10", "Cu -2.53 4.36 -0.09", "Cu -0.01 -4.36 -0.09", "Cu -2.53 -4.36 -0.09", "Cu -5.04 0.00 -0.09", "Cu -0.01 4.37 -0.09"]}}, "as_the_other_functionals_relaxed_it": {"rev-vdW-DF2": {"lattice_longer_by_percent": 1.3, "distance_from_its_H_to_Cu_ang": 2.02}, "vdW-DF2": {"lattice_longer_by_percent": 5.4, "binding": "No atom of it is within bonding distance of the surface, and it has no ordinary hydrogen bond.", "distance_from_its_H_to_Cu_ang": 2.43}}, "orbital_levels_from_the_vacuum_eV": {"about": "An empty level within 1.2 eV of the vacuum is left out.", "r²SCAN+rVV10": {"free_adsorbate": {"highest_filled": -5.85, "lowest_empty": -1.8}}}, "runs_below": "They are those on the slab with its adsorbate, and any that ran out of memory. The references' had like inputs, and are left out with their warnings. The first steps were stopped after six on purpose, which the DFT code can call a failure.", "run_times": ["relaxations with a learned potential, and not DFT (93 atoms): 29 s on one shared H100.", "search for poses with the learned potential PET-MAD-S 1.6.0 and D3, 2 runs (93 atoms): 1,508 to 2,195 s each on 16 vCPUs (AMD EPYC).", "r²SCAN+rVV10 first steps from several poses in the DFT code, 4 runs (93 atoms): 620 to 1,362 s each on 8 vCPUs (AMD EPYC, Intel Xeon).", "r²SCAN+rVV10 relaxation, 6 runs (93 atoms): 240 to 1,128 s each on 8 vCPUs (AMD EPYC, Intel Xeon).", "r²SCAN+rVV10 single point, 3 runs (93 atoms): 222 to 716 s each on 16 vCPUs (AMD EPYC, Intel Xeon).", "rev-vdW-DF2 relaxation (93 atoms): 366 s on 8 vCPUs (AMD EPYC).", "rev-vdW-DF2 single point (93 atoms): 106 s on 16 vCPUs (AMD EPYC).", "vdW-DF2 relaxation (93 atoms): 573 s on 8 vCPUs (AMD EPYC).", "vdW-DF2 single point (93 atoms): 160 s on 16 vCPUs (AMD EPYC)."]}